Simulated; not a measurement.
{"material": "amorphous Sb₃₂Se₆₃S₅", "nominal_atomic_percent": {"S": 5.0, "Sb": 32.0, "Se": 63.0}, "how_its_cells_were_made": "A learned potential (a NEP) cooled 6 melts of about 100 atoms (starting temperature 1200 K) at 0.7 K/ps, under 0.3 GPa, and another, PET-MAD, annealed them. VASP, in r²SCAN+rVV10 without spin, then relaxed each glass's atoms and volume at 0 K. The melts were cooled under a load, which was chosen to bring six trial glasses near their measured densities. So fast a quench leaves more disorder than a real glass has, and the composition may really crystallise or unmix.", "cell": "Number 1 of 6. One cell's values scatter about the glass's.", "atoms_in_the_cell": {"S": 5, "Sb": 32, "Se": 63}, "structure": {"method": "A learned potential's quench, last relaxed in r²SCAN+rVV10 by our DFT code.", "cubic_cell_side_angstrom": 14.394, "positions_angstrom": {"S": [[2.11, 5.96, 11.81], [11.53, 11.72, 7.2], [2.46, 7.37, 8.14], [11.54, 6.11, 2.31], [7.67, 10.85, 13.23]], "Sb": [[4.63, 10.94, 5.22], [13.54, 4.7, 1.94], [2.75, 9.78, 8.21], [10.44, 3.02, 8.02], [7.08, 4.91, 6.31], [8.71, 13.63, 3.4], [10.32, 13.79, 6.82], [0.17, 4.43, 11.63], [7.01, 7.68, 8.84], [10.16, 10.45, 9.04], [10.15, 5.53, 0.21], [5.02, 9.25, 11.36], [2.0, 14.39, 8.79], [0.59, 11.6, 5.81], [4.17, 0.73, 12.02], [9.93, 2.62, 12.07], [10.4, 6.68, 10.64], [6.79, 5.9, 2.27], [0.11, 2.84, 5.08], [0.92, 7.34, 10.05], [2.56, 6.88, 1.52], [10.34, 4.27, 4.24], [2.97, 3.2, 2.12], [11.9, 10.31, 4.05], [6.5, 12.76, 0.04], [1.55, 14.29, 0.67], [13.71, 0.54, 12.0], [6.71, 2.12, 3.41], [10.54, 7.1, 6.8], [14.17, 9.56, 0.49], [3.31, 10.82, 1.57], [6.45, 3.31, 13.65]], "Se": [[11.71, 3.56, 13.97], [5.29, 6.78, 10.62], [8.67, 8.59, 10.88], [0.23, 10.49, 8.09], [12.58, 2.6, 3.28], [9.65, 13.97, 10.17], [8.75, 2.49, 5.66], [12.44, 8.09, 5.26], [12.19, 1.11, 7.54], [5.34, 5.52, 0.07], [13.43, 0.61, 0.97], [5.97, 10.1, 9.05], [4.08, 12.13, 13.8], [1.14, 13.26, 12.73], [0.67, 5.19, 4.1], [11.64, 3.59, 10.39], [11.11, 13.78, 4.3], [4.42, 14.07, 9.62], [12.0, 4.71, 6.4], [2.99, 8.8, 14.27], [0.36, 7.91, 2.41], [4.63, 12.82, 3.36], [4.04, 2.7, 6.6], [13.1, 13.27, 10.02], [5.38, 4.23, 4.14], [5.68, 9.29, 3.39], [8.49, 7.99, 1.1], [10.73, 13.33, 13.47], [13.66, 6.95, 12.9], [6.73, 0.02, 12.48], [5.57, 7.02, 6.74], [5.76, 3.27, 8.07], [6.87, 8.96, 14.08], [14.31, 5.08, 9.15], [8.8, 9.24, 7.15], [13.05, 11.3, 11.31], [4.92, 1.57, 1.42], [8.77, 6.47, 4.63], [4.94, 3.16, 11.53], [8.13, 12.3, 9.41], [4.94, 0.31, 4.99], [6.5, 13.92, 6.63], [8.52, 1.52, 9.54], [7.75, 12.28, 5.45], [11.98, 7.94, 9.0], [4.32, 7.37, 3.53], [8.59, 5.37, 8.61], [2.48, 13.34, 6.37], [2.29, 9.83, 4.83], [8.83, 11.37, 2.13], [10.88, 11.31, 12.26], [8.39, 4.71, 12.26], [1.99, 1.46, 3.79], [0.82, 11.64, 1.81], [9.29, 10.05, 4.02], [2.54, 9.94, 10.83], [8.43, 3.77, 1.8], [1.2, 1.95, 10.87], [11.99, 13.17, 1.08], [11.79, 9.69, 1.46], [11.4, 7.56, 13.04], [1.59, 2.55, 0.02], [2.2, 2.55, 8.06]]}}, "density": {"method": "The volume that VASP's r²SCAN+rVV10 gave after the learned potential's quench.", "known_error": "It was about 4% under the measured density in 32 chalcogenide glasses and films.", "g_per_cm3": 5.03}, "thermal_conductivity": {"method": "Calculated by the harmonic theory of Allen and Feldman, in r²SCAN+rVV10 without spin, by our plane-wave PAW DFT code. That relaxed the cell's atoms again at its volume, to 0.003 eV/Å, and found its force constants by perturbation theory, at 300 eV and Γ. They were interpolated to 4×4×4 wavevectors. The long-ranged forces of the Born charges are left out in this cell, where the filled and empty levels at that k-point, which may be a defect's, lie within 0.5 eV, and the levels there are smeared by 0.05 eV. A mode's diffusivity sums its couplings to the others by the heat flux, and we gave that sum's delta function a Gaussian's standard deviation of 0.34 meV, which is four spacings of the lower half of the modes. The modes have Bose–Einstein statistics, and the structure is frozen at every temperature. Anharmonicity, the long free paths of sound waves, any electrons' heat and a film's interfaces are left out.", "known_error": "It usually reads low, and it failed its check on changes. For about 35 chalcogenide glasses and films at room temperature, it gave a median of about 0.75 of the measured value, and 0.6 to 1.15 for eight in ten. Most bulk selenides read about 0.7, as did Ge₂Sb₂Te₅, the best-measured film, while one laboratory's films and two Te-rich glasses mostly read high. It followed the changes among bulk Ge–Ga–Se glasses, but among like tellurides it did worse than assuming none. Other temperatures are unchecked, and many such glasses soften or crystallise below 600 K.", "cautions": ["Some of these results are doubtful; see the notes after them."], "at_300_k_w_per_m_k": 0.181, "along_x_y_and_z_at_300_k_w_per_m_k": [0.163, 0.191, 0.189], "by_temperature_w_per_m_k": {"100 K": 0.164, "150 K": 0.174, "200 K": 0.178, "250 K": 0.18, "300 K": 0.181, "400 K": 0.182, "500 K": 0.182, "600 K": 0.183}, "notes_on_the_results": {"cautions": ["In this cell, some interpolated modes away from Γ are imaginary, and are left out."]}}, "run_times": ["r²SCAN+rVV10 relaxation, perturbation theory and Allen–Feldman sums in our DFT code (100 atoms): 1,151 s on 16 vCPUs (AMD EPYC)."]}